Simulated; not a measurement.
{"formula": "ThTi2O6", "space_group": "C2/c", "property": "electric field gradients and quadrupole couplings", "method": {"name": "r²SCAN", "program": "dft", "known_error": "In our tests on 74 crystals, 83 quadrupole couplings of various elements lay typically 10% from the measured ones, and within 25% four times in five, though small ones can be far off."}, "notes": ["The gradients are for atoms at rest. Vzz is the tensor's principal value of largest size. A coupling is the size of eQVzz/h, for the isotope's tabulated quadrupole moment Q (Stone, IAEA, INDC(NDS)-0833, 2021). A site's number counts its element's sites in the structure's order.", "Spin–orbit coupling is left out, which can move the gradients at and beside Th. In our tests it moved some heavy elements' by next to nothing, and Bi's in Bi₂Se₃ by over half.", "We haven't compared a gradient at Th with measurement, so the known error doesn't cover it.", "The remaining notes are on the crystal's structure and ground state.", "In a wide-gap oxide of Ti, V, Nb, Ta, Mo or W, the gap in r²SCAN is typically 0 to 15% below the measured edge of absorption, by our tests."], "values": {"sites": {"Th": {"Vzz_1e21_V_per_m2": -20.2, "asymmetry": 0.54, "isotope": "229Th", "quadrupole_coupling_size_MHz": 1520, "highest_NQR_line_MHz": 434}, "Ti": {"Vzz_1e21_V_per_m2": -2.83, "asymmetry": 0.79, "Vzz_axis": "at 20° to its shortest bond (to O)", "isotope": "49Ti", "quadrupole_coupling_size_MHz": 16.9, "highest_NQR_line_MHz": 3.38}, "O1": {"Vzz_1e21_V_per_m2": 0.89, "asymmetry": 0.67, "isotope": "17O", "quadrupole_coupling_size_MHz": 0.551, "highest_NQR_line_MHz": 0.154}, "O2": {"Vzz_1e21_V_per_m2": 1.45, "asymmetry": 0.56, "isotope": "17O", "quadrupole_coupling_size_MHz": 0.899, "highest_NQR_line_MHz": 0.256}, "O3": {"Vzz_1e21_V_per_m2": 1.58, "asymmetry": 0.38, "isotope": "17O", "quadrupole_coupling_size_MHz": 0.978, "highest_NQR_line_MHz": 0.286}}}, "structure": {"cell": {"a": 10.824, "b": 8.594, "c": 5.199, "beta": 115.1}, "sites": [["Th", "4e", 0, 0.1904, 0.25], ["Ti", "8f", 0.2308, 0.4182, 0.9409], ["O", "8f", 0.1369, 0.0413, 0.6524], ["O", "8f", 0.1406, 0.2577, 0.0317], ["O", "8f", 0.1395, 0.411, 0.5326]], "relaxed_in": "r²SCAN", "starting_structure": "a measured one from the Crystallography Open Database"}, "ground_state": {"method": "r²SCAN", "program": "dft", "energy_above_hull_meV_per_atom": 2, "magnetic_order": "none"}, "run_times": {"this_property": ["r²SCAN single point with electric field gradients (18 atoms, 180 k-points): 9 s on 16 vCPUs (AMD EPYC)."]}}